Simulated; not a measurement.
{"reaction": "[BHCl2]2 → 2 BHCl2", "what": "Splitting the dimer of dichloroborane, in the gas", "about": "Each species is calculated as one uncharged molecule in vacuum, in its lowest form found, whatever its form in a real solid, liquid or vapour. Molecules are chosen to fill series, and some have never been made.", "series": ["Splitting the dimer of MHCl2, in the gas", "Splitting the dimer of BCl2Z, in the gas"], "method": {"program": "The DFT code, in Gaussian basis sets, with all electrons and scalar relativity (X2C).", "structures": "Shapes, conformers and spins were searched with the learned potential OrbMol-v2. The lowest few of each spin were then relaxed in PBE0-D3(BJ), which also gave the harmonic vibrations. That used x2c-TZVPPall on C and H, and the energies' basis on other atoms.", "energies": "Single points on those structures, each with a search for lower electronic states, in x2c-TZVPPall (quadruple zeta from K on) with added diffuse functions, and with no counterpoise correction. Open shells are unrestricted, and so is a singlet where that lowers it. Each species has the spin that is lowest in ωB97M-V, which is the main method. ωB97M(2) is a double hybrid.", "CCSD(T)": "On restricted Hartree–Fock orbitals, in x2c-TZVPPall, plus MP2's change on going to x2c-QZVPPall with added diffuse functions. Hf to Hg instead have cc-pwCVTZ-PP and cc-pwCVQZ-PP, with core potentials. The valence is correlated, with any shells just under it, and the rest is frozen. It isn't extrapolated to a complete basis.", "thermal_terms": "An ideal gas at 1 bar, of rigid rotors with PBE0-D3(BJ)'s unscaled harmonic vibrations. The entropy of modes under about 100 cm⁻¹ is damped by Grimme's formula. Only one conformer counts, so entropies and free energies of floppy molecules are rough. All the methods share these terms, and the spin–orbit shift.", "charges_and_bond_orders": "Intrinsic charges and spin populations come from the DFT code's own form of intrinsic atomic orbitals, and bond orders are Wiberg–Mayer indices in similar orbitals.", "spin_orbit_coupling": "Only degenerate radicals' first-order lowering is counted, from their PBE0 orbitals, or for a free atom from the DFT code's built-in PBE atom."}, "check_against_measurements": "This reaction counts as unchecked, as the check had too few cases like it. On 20 measured enthalpies of splitting dimers (halides of Li, Na, K, Al, Ga, In, Sn and Fe, and Al2Me6), ωB97M-V is off by a mean of 5 kJ/mol (3.1%), and passes the marks that were set beforehand.", "check_of_the_search": "Of 139 random reactions that were searched again, with 2.5 times the effort and other random starts, 0 of 263 species and 2 of 32 saddles came out over 4 kJ/mol lower. The largest fall in a barrier was 41 kJ/mol (13%). The reaction enthalpies moved by a mean of 0.1 kJ/mol (0.04%). That leaves out 1 whose repeat hadn't ended.", "products_less_reactants": {"enthalpy_at_298_K_kJ_per_mol": {"ωB97M-V": 6.5, "PBE0-D3(BJ)": 29.5, "r²SCAN-D4": 22.6, "ωB97M(2)": 7.5, "CCSD(T)": 4.7}, "agreement": "The 5 values agree on its sign. They span 25 kJ/mol, or 380% of ωB97M-V's.", "its_parts_kJ_per_mol": {"ωB97M-V electronic energy": 15.6, "spin–orbit shift": 0.0, "PBE0-D3(BJ) zero-point energy": -11.4, "heating to 298 K": 2.3}, "PBE0-D3(BJ)_entropy_at_298_K_J_per_mol_K": 183, "ωB97M-V_Gibbs_energy_at_1_bar_kJ_per_mol": {"298 K": -48, "500 K": -86, "700 K": -123}, "D3(BJ)_dispersion's_part_of_PBE0's_value_kJ_per_mol": 13.1}, "ceilings_on_the_rate": {"method": "A rough ceiling, as no path was searched: the equilibrium constant, times the rate at which the two products would rejoin if every collision of hard spheres 5 Å across did so, and at most kT/h. A barrier to rejoining, a change of spin or the need to line up makes the real rate lower, perhaps by powers of ten. It's the forward rate alone, in the high-pressure limit, so a small molecule at a reactor's pressure can be far slower, and a surface far faster. The rates aren't checked against measurements, and an error of 10 kJ/mol changes one 8-fold at 300 °C. The methods share their entropies, whose error can be tenfold too, and isn't in the spread.", "200 °C": "In every method it's at the cap that kT/h sets, 10^13.0 per s, so the energies don't limit it.", "300 °C": "In every method it's at the cap that kT/h sets, 10^13.1 per s, so the energies don't limit it.", "400 °C": "In every method it's at the cap that kT/h sets, 10^13.1 per s, so the energies don't limit it."}, "species": [{"species": "[BHCl2]2", "name": "dichloroborane dimer", "formula": "H2B2Cl4", "spin": "singlet", "starts_relaxed": {"by the learned potential": 48, "by DFT, until clearly higher": 8}, "in_PBE0-D3(BJ)": {"bonds_to_the_centre": [{"ligand": "H", "count": 2, "binds": "bridging", "distances_Å": {"B–H": [1.337, 1.337]}, "sum_of_those_bonds'_orders": 0.88, "ligand's_intrinsic_charge_e": 0.17}, {"ligand": "Cl", "count": 4, "distances_Å": {"B–Cl": 1.76}, "bond_order": 1.11, "relaxed_force_constant_N_per_m": 335, "ligand's_intrinsic_charge_e": -0.08}], "angles_degrees": {"Cl–B–Cl": [121], "Cl–B–H": [109], "H–B–H": [96]}, "distance_between_the_centres_Å": 1.795, "bond_order_between_the_centres": 0.54, "centre's_charge_e": {"intrinsic": -0.01, "Bader": 1.96}, "dipole_moment_D": 0.0, "highest_filled_level_eV": -9.05, "orbital_gap_eV": 7.54, "zero_point_energy_kJ_per_mol": 89.4, "entropy_at_298_K_J_per_mol_K": 353, "strongest_harmonic_infrared_bands_[cm⁻¹,km/mol]": [[328, 8], [689, 302], [923, 330], [1036, 130], [1608, 1090]], "atoms_Å": "B 0.000 0.000 0.000; H 0.010 0.254 -1.312; Cl -0.188 1.511 0.881; Cl -1.050 -1.376 0.317; B 1.285 -0.140 -1.245; H 1.276 -0.394 0.068; Cl 2.335 1.236 -1.562; Cl 1.474 -1.652 -2.126"}}, {"species": "BHCl2", "name": "dichloroborane", "formula": "HBCl2", "spin": "singlet", "starts_relaxed": {"by the learned potential": 16, "by DFT, until clearly higher": 3}, "in_PBE0-D3(BJ)": {"bonds_to_the_centre": [{"ligand": "H", "count": 1, "distances_Å": {"B–H": 1.186}, "bond_order": 0.95, "relaxed_force_constant_N_per_m": 395, "ligand's_intrinsic_charge_e": 0.03}, {"ligand": "Cl", "count": 2, "distances_Å": {"B–Cl": 1.734}, "bond_order": 1.27, "relaxed_force_constant_N_per_m": 369, "ligand's_intrinsic_charge_e": -0.05}], "angles_degrees": {"Cl–B–Cl": [121], "Cl–B–H": [120]}, "centre's_charge_e": {"intrinsic": 0.07, "Bader": 2.01}, "dipole_moment_D": 0.47, "highest_filled_level_eV": -9.27, "orbital_gap_eV": 7.47, "zero_point_energy_kJ_per_mol": 39.0, "entropy_at_298_K_J_per_mol_K": 268, "strongest_harmonic_infrared_bands_[cm⁻¹,km/mol]": [[745, 27], [783, 9], [911, 177], [1095, 256], [2697, 69]], "atoms_Å": "B 0.000 0.000 0.000; H -0.209 -0.085 -1.164; Cl 1.224 1.085 0.574; Cl -0.923 -0.961 1.110"}}], "notes_on_the_results": {"remarks": ["The dimer is bridged by 2 H."]}, "run_times": ["search over shapes, conformers and spins, with the learned potential OrbMol-v2, 2 runs (4 to 8 atoms): 22 to 59 s each on 4 vCPUs (AMD EPYC).", "PBE0-D3(BJ) relaxations and vibrations, in the DFT code, 2 runs (4 to 8 atoms): 49 to 290 s each on 4 vCPUs (AMD EPYC).", "single points in four functionals, with PBE0's charges and bond orders, in the DFT code, 2 runs (4 to 8 atoms): 21 to 66 s each on 4 vCPUs (AMD EPYC).", "CCSD(T) in a triple-zeta basis, and MP2 in a quadruple-zeta one, in the DFT code (8 atoms): 37 s on 16 vCPUs (AMD EPYC).", "CCSD(T) in a triple-zeta basis, and MP2 in a quadruple-zeta one, in the DFT code (4 atoms): 15 s on 4 vCPUs (AMD EPYC)."]}